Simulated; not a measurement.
{"title": "Diffusion of O through WSi₂, as an interstitial", "series": ["Light impurities in WSi₂, between the sites", "O in silicides, between the sites"], "method": "Plane-wave PAW DFT in VASP 6.6.1, in a neutral periodic cell of the ideal crystal, of fixed size, with no spin–orbit coupling. The supercells have no spin, though PBEsol tested the guest's main structures for a moment. The learned potentials PET-MAD-S 1.6 and PET-OMAD-S 1.0 proposed structures and shaped the optimiser's steps, and give none of the values. r²SCAN relaxed them with quicker settings: a coarse 2×2×2 k-mesh, a smearing of 0.2 eV, a cutoff of 400 eV, and softer PAW datasets, some with fewer semicore shells. Those also gave the guest's force constants, by central differences with the host held still. Its final energies are single points at 500 eV, with the recommended or harder datasets, on a 4×4×4 mesh in the coarse mesh's density (Harris's energy), extrapolated from a smearing of 0.1 eV to none. For those each structure was given any symmetry that it had within 0.1 Å, and stretched to those datasets' lattice, which was relaxed at 800 eV. r²SCAN+rVV10, PBEsol and RPBE gave single points at those structures on the coarse mesh, stretched to each one's own lattice (for r²SCAN+rVV10 only to first order, by the pressure), and take r²SCAN's correction for the mesh and its force constants. Each relaxed its own gases and elements.", "search": "Between them the potentials found 14 forms and tried 143 paths. r²SCAN's runs on those that could matter numbered 16 for single points, 2 for relaxations and 9 for searches for saddles. Each new saddle that converged was followed down to its ends. Twenty random cases were searched again, harder and from another seed but with the same potentials. They gave no path that was over 0.02 eV (1%) lower. The guest may push out a host atom that stays near, but the crystal has no other defect. In a real film, grain boundaries are often much faster than the lattice.", "definitions": "A migration barrier is the highest saddle of the lowest path found on which the guest can travel without end in those directions, over its lowest form. Directions are on the conventional cell's three axes. The diffusivity is a lone interstitial's, from harmonic transition-state theory for each hop found, summed over the crystal's network of them. It counts only the guest's own vibrations, and leaves out the host's, tunnelling, recrossing, expansion, melting and changes of phase. The theory fails where a barrier is under a few kT, and an error of 0.1 eV is 0.75 decades at 400 °C. The activation energy and D₀ are those of the tangent to ln D against 1/kT. The permeability is the interstitials' steady flux times a film's thickness, with 1 bar of each named gas on one side and no guest on the other. It assumes a dilute solution, surfaces in equilibrium with the gases, and that no compound of the guest forms, so under a reactive gas it's only a coefficient, to be scaled down to the guest's real activity. A relaxation volume is the defect's swelling of the crystal at a fixed shape: the rise in the cell's pressure times its volume, over the bulk modulus for an even scaling of the perfect crystal. A free crystal's can differ much where the crystal is anisotropic or its atoms shift under pressure, and a small one even in sign. The strain energy is roughly what the even swelling would release, and hasn't been taken off.", "known_errors": "The main method was set against measurements of B, C, N or O in compounds: 1 of its activation energies was off by 8% (0.17 eV too high). That had too few cases for a verdict. Any other quantity here is unchecked. In tests, a still finer mesh moved barriers by up to 0.04 eV (3%) in eight cases, harder datasets at 600 eV by up to 0.01 eV (1%) in six, and a self-consistent density by as much in five. The fine mesh's own correction can be 0.2 eV (about 10%), so the path that the coarse one chose may not be quite the lowest. The cell's size wasn't tested. Relaxation volumes come from the coarse mesh, and were up to 12% off for five interstitials, and probably about 20% for copper's vacancy, though one doubtful test gave 50%. A hop that seemed to lie well under the highest had only one single point, which can miss its top.", "doubts": ["Some of these results are doubtful; see the notes after them."], "host": {"name": "WSi₂", "structure": "tetragonal MoSi₂ type", "space_group": "I4/mmm (139)", "r²SCAN lattice constants, Å": [3.213, 3.213, 7.805], "r²SCAN bulk modulus, under a uniform stretch with no relaxation, GPa": 238, "supercell": "192 sites, about 15 Å or more from their images", "formation energy, eV per atom": {"r²SCAN": -0.3, "r²SCAN+rVV10": -0.33, "PBEsol": -0.45, "RPBE": -0.31}, "r²SCAN mean Bader charges, e": {"W": 0.08, "Si": -0.04}}, "traps": "In r²SCAN, the Si vacancy binds this guest by 2.10 eV. In r²SCAN, the W vacancy binds this guest by 3.56 eV. With vacancies in equilibrium, r²SCAN has at most about 10^-3 of the guests as interstitials at 400 °C. So a measured diffusivity would be that much lower, unless the guest moves faster with vacancies, which wasn't calculated. Such traps lower the effective diffusivity, but not the steady permeation by interstitials.", "values": {"migration barrier within the (0 0 1) plane, eV": {"static": {"r²SCAN": 0.99, "r²SCAN+rVV10": 1.0, "PBEsol": 1.0, "RPBE": 0.94}, "with zero-point energies": {"r²SCAN": 0.95, "r²SCAN+rVV10": 0.95, "PBEsol": 0.95, "RPBE": 0.89}}, "migration barrier in all three dimensions, eV": {"static": {"r²SCAN": 1.09, "r²SCAN+rVV10": 1.09, "PBEsol": 1.21, "RPBE": 1.12}, "with zero-point energies": {"r²SCAN": 1.06, "r²SCAN+rVV10": 1.06, "PBEsol": 1.18, "RPBE": 1.1}}, "agreement": "r²SCAN, r²SCAN+rVV10, PBEsol and RPBE put the lowest static barrier from 0.94 to 1.00 eV, a spread of 6% of r²SCAN's value.", "diffusivity in the fastest direction": {"direction, in r²SCAN at 400 °C": "within the (0 0 1) plane", "log₁₀ D, with D in m²/s": {"100 °C": {"r²SCAN": -19.2, "r²SCAN+rVV10": -19.3, "PBEsol": -19.5, "RPBE": -18.5}, "400 °C": {"r²SCAN": -13.2, "r²SCAN+rVV10": -13.3, "PBEsol": -13.4, "RPBE": -12.9}, "800 °C": {"r²SCAN": -10.4, "r²SCAN+rVV10": -10.5, "PBEsol": -10.6, "RPBE": -10.2}}, "activation energy at 400 °C, eV": {"r²SCAN": 1.0, "r²SCAN+rVV10": 1.01, "PBEsol": 1.01, "RPBE": 0.94}, "log₁₀ D₀ at 400 °C, with D₀ in m²/s": {"r²SCAN": -5.7, "r²SCAN+rVV10": -5.7, "PBEsol": -5.9, "RPBE": -5.8}}, "diffusivity in the slowest direction": {"direction, in r²SCAN at 400 °C": "along [0 0 1]", "log₁₀ D, with D in m²/s": {"100 °C": {"r²SCAN": -20.2, "r²SCAN+rVV10": -20.2, "PBEsol": -21.8, "RPBE": -20.7}, "400 °C": {"r²SCAN": -13.7, "r²SCAN+rVV10": -13.8, "PBEsol": -14.6, "RPBE": -14.0}, "800 °C": {"r²SCAN": -10.8, "r²SCAN+rVV10": -10.8, "PBEsol": -11.2, "RPBE": -10.9}}, "activation energy at 400 °C, eV": {"r²SCAN": 1.08, "r²SCAN+rVV10": 1.07, "PBEsol": 1.2, "RPBE": 1.12}, "log₁₀ D₀ at 400 °C, with D₀ in m²/s": {"r²SCAN": -5.7, "r²SCAN+rVV10": -5.7, "PBEsol": -5.6, "RPBE": -5.6}}, "log₁₀ of the permeability in the fastest direction, in atoms m⁻¹ s⁻¹": {"under O₂": {"100 °C": {"r²SCAN": -15.2, "r²SCAN+rVV10": -14.1, "PBEsol": -11.2, "RPBE": -17.2}, "400 °C": {"r²SCAN": -0.2, "r²SCAN+rVV10": 0.4, "PBEsol": 1.9, "RPBE": -1.4}, "800 °C": {"r²SCAN": 6.8, "r²SCAN+rVV10": 7.1, "PBEsol": 8.0, "RPBE": 6.0}}, "under H₂O and H₂": {"100 °C": {"r²SCAN": -43.5, "r²SCAN+rVV10": -42.4, "PBEsol": -41.6, "RPBE": -44.0}, "400 °C": {"r²SCAN": -14.8, "r²SCAN+rVV10": -14.2, "PBEsol": -13.8, "RPBE": -15.1}, "800 °C": {"r²SCAN": -1.3, "r²SCAN+rVV10": -0.9, "PBEsol": -0.7, "RPBE": -1.5}}}}, "the lowest form, in r²SCAN": {"form": "The guest lies 1.67 Å from the nearest site, which is one of Si.", "guest's nearest atoms' distances, Å": {"Si": [1.8, 1.8], "W": [2.05, 2.05]}, "guest's Bader charge, e": -1.65, "guest's Bader volume, Å³": 8.7, "quanta of the guest's vibrations, meV": [56, 65, 85], "relaxation volume, Å³": 10.8, "strain energy of the fixed cell, eV": 0.03, "atoms around the guest (x y z from it, Å)": "Si 1.72 0.00 0.53; Si -1.72 0.00 0.53; W 0.00 -1.81 -0.96; W 0.00 1.81 -0.96; Si 0.00 1.75 1.85; Si 0.00 -1.75 1.85; Si 1.57 0.00 -2.20; Si -1.57 0.00 -2.20; W 1.60 0.00 3.03; W -1.60 0.00 3.03"}, "the highest saddle for travel within the (0 0 1) plane, in r²SCAN": {"on a hop in which": "the guest moves 1.24 Å", "form": "The guest lies 1.67 Å from the nearest site, which is one of W.", "guest's nearest atoms' distances, Å": {"Si": [1.84, 1.84, 1.87], "W": [2.02]}, "guest's Bader charge, e": -1.72, "guest's Bader volume, Å³": 9.1, "quanta of the guest's vibrations across the path, meV": [38, 83], "relaxation volume, Å³": 10.9, "strain energy of the fixed cell, eV": 0.03, "atoms around the guest (x y z from it, Å)": "Si 1.73 0.61 0.13; Si -1.73 0.61 0.13; Si 0.00 -1.18 1.45; W 0.00 -1.41 -1.45; W 0.00 2.22 -1.27; Si 0.00 2.20 1.42; Si 1.55 0.46 -2.54; Si -1.55 0.46 -2.54; Si 1.60 -2.73 0.04; Si -1.60 -2.73 0.04; W 1.62 0.52 2.67; W -1.62 0.52 2.67"}, "the highest saddle for travel in all three dimensions, in r²SCAN": {"on a hop in which": "the guest moves 1.19 Å", "form": "The guest lies 1.31 Å from the nearest site, which is one of Si.", "guest's nearest atoms' distances, Å": {"Si": [1.63, 1.63]}, "guest's Bader charge, e": -1.72, "guest's Bader volume, Å³": 9.0, "quanta of the guest's vibrations across the path, meV": [36, 110], "relaxation volume, Å³": 10.1, "strain energy of the fixed cell, eV": 0.03, "atoms around the guest (x y z from it, Å)": "Si 1.02 1.02 -0.75; Si -1.02 -1.02 0.75; W 0.83 0.83 1.98; W -0.83 -0.83 -1.98; Si 0.83 -2.45 -0.67; Si 2.45 -0.83 0.67; Si -2.45 0.83 -0.67; Si -0.83 2.45 0.67; W 0.80 -2.43 1.96; W 2.43 -0.80 -1.96; W -2.43 0.80 1.96; W -0.80 2.43 -1.96; Si 0.79 0.79 -3.24; Si -0.79 -0.79 3.24"}, "path": {"about": "These hops can be repeated without end, with any steps between forms that differ by under 0.35 Å, which are taken to have no barrier and aren't listed. Energies here are r²SCAN's with the quicker settings, which can be 0.1 eV or more off, over form A, which is the lowest. A form with no energy wasn't fully relaxed in DFT, and its shape may be a learned potential's.", "forms": {"A": {"energy, eV": 0.0, "form": "The guest lies 1.67 Å from the nearest site, which is one of Si.", "guest's nearest atoms' distances, Å": {"Si": [1.8, 1.8], "W": [2.05, 2.05]}}, "B": {"energy, eV": null, "form": "The guest lies 1.52 Å from the nearest site, which is one of Si.", "guest's nearest atoms' distances, Å": {"Si": [1.76, 1.76], "W": [2.04, 2.04]}}}, "hops": [{"from": "A", "to": "B", "in which": "the guest moves 1.17 Å", "top, eV": 0.73}, {"from": "B", "to": "B", "in which": "the guest moves 1.15 Å", "top, eV": 0.97}, {"from": "B", "to": "A", "in which": "the guest moves 1.17 Å", "top, eV": 0.73}]}, "notes_on_the_results": {"doubts": ["Vacancies' energies converge slowly with the cell's size in MoSi₂ and WSi₂. "]}, "run_times": ["a perfect crystal, relaxed in r²SCAN in VASP, 4 runs (1 to 3 atoms): 74 to 657 s each on 32 vCPUs (AMD EPYC, Intel Xeon).", "a perfect crystal, relaxed in PBEsol in VASP, 3 runs (1 to 3 atoms): 35 to 256 s each on 32 vCPUs (AMD EPYC).", "a perfect crystal, relaxed in RPBE in VASP, 3 runs (1 to 3 atoms): 33 to 394 s each on 32 vCPUs (AMD EPYC, Intel Xeon).", "a perfect crystal, relaxed in r²SCAN+rVV10 in VASP, 3 runs (1 to 3 atoms): 73 to 430 s each on 32 vCPUs (AMD EPYC).", "a reference gas, relaxed in r²SCAN in VASP, with its vibrations, 3 runs (2 to 3 atoms): 197 to 478 s each on 16 vCPUs (AMD EPYC).", "a reference gas, relaxed in PBEsol in VASP, with its vibrations, 3 runs (2 to 3 atoms): 195 to 297 s each on 16 vCPUs (AMD EPYC, Intel Xeon).", "a reference gas, relaxed in RPBE in VASP, with its vibrations, 3 runs (2 to 3 atoms): 90 to 297 s each on 16 vCPUs (AMD EPYC, Intel Xeon).", "a reference gas, relaxed in r²SCAN+rVV10 in VASP, with its vibrations, 3 runs (2 to 3 atoms): 550 to 1,077 s each on 16 vCPUs (AMD EPYC).", "single points in r²SCAN and r²SCAN+rVV10 in VASP, with Bader charges by critic2, and r²SCAN's levels on the fine mesh, 7 runs (192 to 193 atoms): 4,776 to 16,570 s each on 32 vCPUs (AMD EPYC, Intel Xeon).", "a PBEsol single point in VASP, on the coarse mesh, 7 runs (192 to 193 atoms): 1,541 to 2,683 s each on 16 vCPUs (AMD EPYC, Intel Xeon).", "a RPBE single point in VASP, on the coarse mesh, 7 runs (192 to 193 atoms): 2,003 to 2,993 s each on 16 vCPUs (AMD EPYC, Intel Xeon).", "a search for forms and paths with the learned potential PET-MAD-S 1.6, which only proposes structures (193 atoms): 2,167 s on 8 vCPUs (Intel Xeon).", "a search for forms and paths with the learned potential PET-OMAD-S 1.0, which only proposes structures (193 atoms): 1,530 s on 8 vCPUs (AMD EPYC).", "the choice of the next runs, with any further paths from the learned potential PET-MAD-S 1.6, 8 runs: 1 to 4 s each on 4 vCPUs (AMD EPYC).", "a r²SCAN single point in VASP, to screen a proposed structure, 16 runs (193 atoms): 1,400 to 2,972 s each on 16 vCPUs (AMD EPYC, Intel Xeon).", "a r²SCAN relaxation in VASP, with the guest's force constants, 2 runs (193 atoms): 5,237 to 5,551 s each on 32 vCPUs (AMD EPYC).", "a r²SCAN search for a saddle in VASP, with the guest's force constants and a descent to its ends, 7 runs (193 atoms): 10,223 to 36,693 s each on 32 vCPUs (AMD EPYC, Intel Xeon).", "a r²SCAN search for a saddle in VASP, from an elastic band, with the guest's force constants and a descent to its ends (193 atoms): 66,904 s on 32 vCPUs (AMD EPYC).", "a search for a saddle in VASP, with no result as it passed its time limit: 69,004 s on 32 vCPUs (Intel Xeon).", "PBEsol single points in VASP, with and without spin, 2 runs (193 atoms): 3,463 to 5,612 s each on 16 vCPUs (Intel Xeon)."]}